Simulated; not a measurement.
{"formula": "VOF3", "space_group": "P4_1", "property": "refractive index and optical absorption", "method": {"name": "r²SCAN by independent particles, moved to HSE06's gap, without excitons, local fields, phonons or spin–orbit coupling", "program": "dft", "known_error": "In our tests on 54 crystals with direct gaps over 1.2 eV, it missed the refractive index measured below the gap by 3% on average, while Abbe numbers were about a quarter too high, and absorption near the edge was often only half the measured."}, "notes": ["The onsets share the error of HSE06's gap. In our tests on 35 oxides of early transition metals to which it gave over 4 eV, HSE06's gap was always wider than the measured one, mostly an edge of absorption, by 1.0 eV on average.", "The remaining notes are on the crystal's structure and ground state.", "In our tests on thirteen oxides of pentavalent V, the gap in r²SCAN was from 13% narrower than the measured one to 30% wider, and more often wider."], "structure": {"cell": {"a": 5.234, "c": 8.991}, "sites": [["V", "4a", 0.0569, 0.3912, 0], ["O", "4a", 0.2, 0.5607, 0.4206], ["F", "4a", 0.074, 0.8394, 0.6526], ["F", "4a", 0.0621, 0.6283, 0.1337], ["F", "4a", 0.2738, 0.5553, 0.8803]], "relaxed_in": "r²SCAN", "starting_structure": "a calculated one from the Materials Project"}, "values": {"refractive_index_at_long_wavelengths": 1.78, "electronic_permittivity": 3.18, "refractive_index_at_589_nm": 1.82, "refractive_index_at_589_nm_by_polarisation": {"across c": 1.82, "along c": 1.81}, "birefringence_at_long_wavelengths": 0.015, "birefringence_at_589_nm": 0.015, "abbe_number": 32, "onset_of_direct_absorption_at_1_per_μm_eV": 5.22, "onset_above_band_gap_eV": 0.08, "onset_of_direct_absorption_at_10_per_μm_eV": 5.39, "direct_absorption_at_589_nm_per_μm": 0, "efficiency_of_an_ideal_solar_cell_0.5_μm_thick_by_direct_absorption_percent": 0.0}, "ground_state": {"method": "r²SCAN", "program": "dft", "energy_above_hull_meV_per_atom": 11, "magnetic_order": "none"}, "notes_on_the_results": {"notes": ["Every transition is moved up by 1.61 eV, which makes the least direct gap 5.14 eV, as in HSE06. That is also its band gap.", "The transition across r²SCAN's least direct gap, at Γ, is weak: its Kane energy 2|p|²/m is 0.04 eV, as a mean over polarisations (0.05 across c and 0.00 along c). That is summed over the 2 transitions within about 0.03 eV of the lowest. The first transition at that point whose mean Kane energy is 1 eV or more lies 1.39 eV higher.", "The polarisations' onsets lie close together: their spread, from where one reaches 1 per μm to where all do, is 0.07 eV.", "Up to 12 eV, the mean ε₂, smoothed by 0.1 eV, has peaks of 1.1 at 5.7 eV, 8.2 at 6.9 eV and 6.1 at 10.3 eV.", "The remaining notes are on the crystal's structure and ground state.", "The crystal lies 11 meV per atom above another structure of this formula, one from our own calculations in space group P2_1/c."]}, "run_times": {"this_property": ["HSE06 single point with band energies (20 atoms, 32 k-points, bands at 1 k-point): 24 s on 16 vCPUs (Intel Xeon).", "r²SCAN single point with independent-particle optics (20 atoms, 64 k-points, 156 bands, k·p interpolation between the k-points): 2.1 min on 4 vCPUs (Intel Xeon).", "r²SCAN single point with independent-particle optics (20 atoms, 64 k-points, 1 k-point for the optics, 54 empty bands): 56 s on 4 vCPUs (Intel Xeon).", "Together these used 18 vCPU-minutes."]}}